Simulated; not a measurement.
{"formula": "SiC", "space_group": "P6_3mc", "property": "point defect", "of": {"defect": "Sn on C's site", "site": ["C", "2b", "1/3", "2/3", 0.4381]}, "method": {"name": "HSE06 supercell at one k-point, with the atoms relaxed from where r²SCAN left them after a search in PBEsol, and corrected for its size, with r²SCAN's changes of energy in a larger supercell of 184 atoms", "program": "VASP 6.6.1, with our DFT code for the band gap and the permittivities, and pydefect 0.10.1 for the correction", "known_error": "This sort of defect wasn't checked systematically, but donors' levels deeper than 0.1 eV were 0.3 eV from measured ones on average, and anion vacancies' 0.5 eV; those tests had no larger supercell and no relaxation in the hybrid. This method failed a later check on impurities of many sorts, though it would have passed without the cases in Ge. It missed 11 of 52 measured levels, and we allowed at most a fifth. With each missed one put at a band edge, it was off by 17% of the gap on average, and a guess of mid-gap by 24%. That leaves out 54 more, which it hadn't settled or hadn't been run for. Of the 33 in hosts other than Ge it missed 2, and was off by 9%, against that guess's 24%."}, "notes": ["VASP then relaxed the perfect cell and eight of the defect's structures in HSE06, on the same lattice. The perfect cell's atoms hardly moved. The valence-band top is the perfect cell's highest level, moved by r²SCAN's step from its k-point to the true top, and the gap of 3.1 eV is HSE06's by our DFT code.", "An electron that might trap itself beside it wasn't sought. Only the nearest neighbours are listed, so longer bonds may be left out. An element's sites are numbered in the order in which the structure lists them.", "The remaining notes are on the crystal's structure and ground state.", "A crystal with this formula and space group has been made, but this one began from another, predicted structure, and needn't have the same arrangement of atoms.", "The gap in r²SCAN is typically 20 to 30% too narrow, by our tests."], "caution": "Some of these results are doubtful; see the notes after them.", "structure": {"cell": {"a": 3.078, "c": 10.076}, "sites": [["Si", "2a", 0, 0, 0], ["Si", "2b", "1/3", "2/3", 0.2501], ["C", "2a", 0, 0, 0.1874], ["C", "2b", "1/3", "2/3", 0.4381]], "relaxed_in": "r²SCAN", "starting_structure": "a calculated one from the Alexandria database"}, "values": {"host_band_gap_eV": 3.14, "stable_charges": [3, 2, 1, 0], "transition_levels": [{"charges": "+3/+2", "above_valence_band_eV": 0.08, "below_conduction_band_eV": 3.06}, {"charges": "+2/+1", "above_valence_band_eV": 0.41, "below_conduction_band_eV": 2.73}, {"charges": "+1/0", "above_valence_band_eV": 0.92, "below_conduction_band_eV": 2.22}], "capture_of_a_carrier": {"charge_before": 1, "captures": "electron", "zero_phonon_line_eV": 2.22, "relaxation_energy_eV": 0.39, "mean_phonon_energy_meV": 83, "huang_rhys_factor": 4.7, "classical_barrier_to_nonradiative_capture_eV": 2.18, "emission_peak_if_radiative_eV": 1.84, "emission_width_at_300_K_eV": 0.44}}, "ground_state": {"method": "r²SCAN", "program": "our DFT code", "energy_above_hull_meV_per_atom": 0, "magnetic_order": "none"}, "notes_on_the_results": {"notes": ["Charges from +4 to −2 were calculated, in a supercell of 96 atoms whose images lie 10.1 Å apart. There, at one mean-value k-point, away from Γ, VASP relaxed 65 defect structures with PBEsol, and then, with r²SCAN, the best at each charge that the defect held. A relaxation stops, often at its first step in the second functional, once it is predicted to gain under 4 meV more in the first or 8 meV in the second, and that gain is counted. One that runs out of steps may have up to 50 meV left. The size correction (after Kumagai and Oba) uses a static permittivity of 9.8 to 10.4 by axis. Each of two sites of C had its own search through the charges. The numbers here are for the site C2, on which the defect costs least in r²SCAN, to within 0.1 eV, in mid-gap.", "With r²SCAN, VASP also relaxed the states that are stable or nearly so in a larger supercell, of 184 atoms whose images lie 13.0 Å apart, and corrected them likewise. That changed their energies by −0.21 eV at +4, −0.14 eV at +3, +0.02 eV at +2, −0.01 eV at +1 and −0.08 eV at 0. HSE06 wasn't run in that cell, and its energies at those charges are given the same changes. A still larger cell might move a level by up to as much again, either way.", "As the Fermi level rises through the gap, the defect's charge goes from +3 to +2, then +1, then 0. (+3/+2) lies 0.08 eV above the valence-band top and 3.06 eV below the conduction-band bottom. (+2/+1) lies 0.41 eV above the valence-band top and 2.73 eV below the conduction-band bottom. (+1/0) lies 0.92 eV above the valence-band top and 2.22 eV below the conduction-band bottom. No negative state was found to be stable in the gap.", "Counting from the valence-band top, the study from r²SCAN's energies, in the same gap, has (+3/+2) at 0.28 eV; (+2/+1) at 0.58 eV; (+1/0) at 1.11 eV.", "At a charge of 0, it has 4 Si at 2.28 Å, where C had 4 Si at 1.89 Å. At a charge of +1, with one unpaired electron and 38% of the atoms' spin on one Sn, it has 4 Si at 2.30 to 2.35 Å, where C had 4 Si at 1.89 Å. At a charge of +2, it has 4 Si at 2.30 to 2.41 Å, where C had 4 Si at 1.89 Å. At a charge of +3, with one unpaired electron and 41% of the atoms' spin on one Sn, it has 4 Si at 2.31 to 2.44 Å, where C had 4 Si at 1.89 Å.", "In HSE06 some of the charge is in a band at a charge of −1 and −2, so those are left out.", "The defect's own relaxation in HSE06 gained 0.05 eV at +4, 0.02 eV at +3, 0.02 eV at +2, 0.01 eV at +1 and 0.00 eV at 0.", "At a charge of +1 the defect can capture an electron from the conduction-band bottom, which frees 2.22 eV. The atoms then move, by 0.9 amu^½ Å in mass-weighted distance, and give 0.39 eV to phonons, so the emission peaks at 1.84 eV. Of that relaxation, 0.10 eV is the correction for the cell's size, mostly for the ions' polarisation beyond it. The motion and its forces are only those within the cell. By the forces that set off that motion, the phonons' mean energy is 83 meV, and so the Huang–Rhys factor is 4.7. That makes the band 0.42 eV wide at half its height in the cold, and 0.44 eV at 300 K. The two states' parabolas cross 2.2 eV up, which is the classical barrier to capture without light. Any error in HSE06's gap passes into these energies. Stiff modes rule the phonons' mean energy, so the Huang–Rhys factor is a lower bound. In our one test, HSE06 put the emission of C in GaN 0.6 eV too low.", "That near the valence-band top, and at so high a charge, (+3/+2) may not lie in the gap at all, given the error of the correction for the cell's size.", "The levels on the other site are only for information, and are from r²SCAN's energies in the first supercell, counted from HSE06's valence-band top. On C1 it costs 0.06 eV more in mid-gap, and has (+4/+3) at 0.01 eV; (+3/+2) at 0.40 eV; (+2/+1) at 0.70 eV; (+1/0) at 1.17 eV.", "In r²SCAN another spin lay about as low at a charge of +3 and +2. The hybrid wasn't run with that spin, so such a charge may be more stable than it seems here.", "HSE06 often makes so wide a gap too narrow, by a few tenths of an eV or, in the widest, by over 2 eV, so levels may lie further from one edge or both than is given, and one just inside the true gap may be missed.", "The functionals r²SCAN, HSE06 and DD-RSH-CAM agree that this defect can turn positive (a donor level), and that it is stable at a charge of +3, +2, +1 and 0. A level counts here however deep it is, and needn't dope the crystal. Of the levels that can be compared, (+3/+2) differs most: r²SCAN, HSE06 and DD-RSH-CAM put it 9%, 3% and 8% of the way up their gaps, and differ by 6% of the gap. These results aren't independent: each hybrid starts from r²SCAN's structures and spins and tries no other charge, and r²SCAN takes HSE06's band edges.", "Across a series of dopants on C's site in this crystal, r²SCAN, HSE06 and DD-RSH-CAM mostly agree on the trend of the levels that all three give as values. Among 26 dopants, 612 pairs of those levels have the same charges and lie at least 5% of the gap apart in some functional, and all three put 551 of these pairs in the same order. That leaves out any level that one of them doesn't settle, on which they may agree less. On whether a dopant can turn positive, negative, both or neither anywhere in the gap, they agree for 20 of the 24 whose stable charges all three give."]}, "run_times": {"this_property": ["Our DFT code, r²SCAN single point (8 atoms, 192 k-points): 10 s on 4 vCPUs (Intel Xeon).", "Our DFT code, HSE06 single point with band energies (8 atoms, 192 k-points, bands at 2 k-points): 10 s on 16 vCPUs (Intel Xeon).", "Our DFT code, r²SCAN single point with band energies (8 atoms, 300 k-points, bands at 4 k-points): 7 s on 4 vCPUs (Intel Xeon).", "Our DFT code, r²SCAN DFPT Γ-point phonons, permittivity and Born charges with their ground state (8 atoms, 192 k-points, further k-points of its own for the field's response): 13 s on 16 vCPUs (Intel Xeon).", "pydefect, finite-size charge corrections, 96 runs: 2 to 9 s each on 4 vCPUs (AMD EPYC), summing to 4.7 min.", "Its runs, timed or not, include those on the perfect crystal, and the semilocal search for the defect's structures."]}}